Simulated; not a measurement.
{"formula": "CsCuS4", "space_group": "P2_12_12_1", "property": "surface energy and band edges", "of": {"face": "(0 1 0)", "termination": "S, with CuS at 1.33 Å beneath it as cut"}, "method": {"name": "r²SCAN+rVV10 on a slab, with HSE06 for the band edges that are marked so", "program": "dft", "known_error": "In our tests on ten faces, ionisation energies were on average 0.4 eV off in HSE06 and 0.8 in r²SCAN, and up to 1.1 and 1.7 too low (MgO), and seven faces' affinities 0.3 and 0.4 eV off on average, and up to 0.9 and 1.2; the surface energy is untested."}, "notes": ["The cut isn't flat, but goes round some atoms.", "The cut breaks 14.3 Cs–S (3.51 to 3.88 Å) and 2.9 Cu–S (2.31 Å) bonds per nm², for the two new faces together.", "The slab is bare and stoichiometric. A learned potential (PET-OMat) chose its cut and starting positions, from which r²SCAN+rVV10 relaxed it, with its middle held. A reconstruction may have been missed.", "The remaining notes are on the crystal's structure and ground state.", "r²SCAN+rVV10 puts Cu's and Ag's filled d levels too high, so such a compound's gap is typically 0.6 to 1.1 eV too narrow, and can close."], "values": {"surface_energy_J_per_m2": 0.35, "ionisation_energy_eV": 5.01, "electron_affinity_eV": 3.04, "ionisation_energy_hse06_eV": 5.55, "electron_affinity_hse06_eV": 2.71, "gap_at_face_eV": 1.97, "tensile_surface_stress_averaged_over_directions_N_per_m": 0.0, "outer_atoms_move_out_from_slab_middle_A": {"S": -0.12}}, "structure": {"cell": {"a": 5.208, "b": 8.713, "c": 13.472}, "sites": [["Cs", "4a", 0.1633, 0.0713, 0.3353], ["Cu", "4a", 0.0338, 0.1423, 0.0623], ["S", "4a", 0.0682, 0.568, 0.9239], ["S", "4a", 0.1212, 0.706, 0.5926], ["S", "4a", 0.1506, 0.3597, 0.8486], ["S", "4a", 0.1818, 0.9007, 0.0963]], "relaxed_in": "r²SCAN+rVV10", "starting_structure": "a measured one from the Crystallography Open Database", "slab": {"atoms": 72, "thickness_A": 26.1, "surface_cell": {"a": 5.21, "b": 13.47, "gamma": 90.0}}}, "ground_state": {"method": "r²SCAN+rVV10", "program": "dft", "energy_above_hull_meV_per_atom": 5, "magnetic_order": "none"}, "notes_on_the_results": {"notes": ["Another cut of this face gives 0.36 J/m²."]}, "run_times": {"this_property": ["The learned potential PET-OMat, first guess at the structure, which DFT may not use (24 atoms): 8 s on 4 vCPUs (AMD EPYC).", "The learned potential PET-OMat, screening and relaxations of candidate slabs, 3 runs (at most 128 atoms): from 1.9 min (1 face) to 9.2 min (14 faces) on 16 vCPUs (AMD EPYC), summing to 13 min.", "r²SCAN+rVV10 relaxation in a fixed cell, 8 runs (cell with vacuum): from 23 s (24 atoms, 8 k-points, 6 steps) to 1.8 min (72 atoms, 8 k-points, 8 steps) on 16 vCPUs, summing to 7.8 min.", "r²SCAN+rVV10 single point, 11 runs (cell with vacuum): from 12 s (24 atoms, 12 k-points) to 68 s (72 atoms, 8 k-points) on 16 vCPUs, summing to 5.5 min.", "r²SCAN+rVV10 single point, 4 runs (24 atoms): from 26 s (6 k-points, cell with vacuum) to 34 s (32 k-points) on 4 vCPUs (AMD EPYC), summing to 2.0 min.", "r²SCAN+rVV10 single point with band energies, 4 runs (cell with vacuum): from 47 s (48 atoms, 12 k-points, bands at 22 k-points) to 3.1 min (72 atoms, 8 k-points, bands at 18 k-points) on 16 vCPUs, summing to 7.9 min.", "r²SCAN+rVV10 single point with band energies, 2 runs (24 atoms, bands at 1 k-point): 18 s (18 k-points) and 20 s (20 k-points) on 4 vCPUs (AMD EPYC).", "HSE06 single point with band energies (24 atoms, 20 k-points, bands at 3 k-points): 49 s on 32 vCPUs (Intel Xeon).", "HSE06 single point, 4 runs (cell with vacuum): from 34 s (24 atoms, 6 k-points) to 93 s (48 atoms, 3 k-points) on 16 vCPUs, summing to 4.5 min.", "Together these used 11 vCPU-hours.", "These runs were for 4 cuts of its faces together."]}}